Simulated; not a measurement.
{"property": "binding energies and charge levels of a defect pair", "host": "cuprite Cu₂O", "formula": "Cu2O", "space_group": "Pn-3m", "defect": "an interstitial H next to an interstitial H", "symbol": "H_i–H_i", "method": "The defects' values and the gaps are calculated by DFT, and not measured. The main ones are the hybrid HSE06's, with r²SCAN's beside them where those were obtained. The program is the DFT code, a plane-wave PAW code, at 420 eV, with one mean-value k-point in each supercell. In every functional the cell is held at r²SCAN's lattice, and the host's sites and the distances between them are r²SCAN's. At each charge r²SCAN relaxed many starts in the small cell (sites, bonds made or broken, spins and random moves), and the best of those in the main cell. HSE06 then relaxed the best few at the charges that might be stable, with further starts where a carrier might settle on one atom. Charged cells have Kumagai and Oba's correction (Phys. Rev. B 89, 195205), by our own code, with the static permittivity. Band edges are the perfect crystal's in the same functional, a hybrid's from a coarse mesh plus r²SCAN's change to a fine one, and they aren't shifted to the measured gap. As a check of the size, r²SCAN's lowest structures were relaxed again in the large cell. There is no spin–orbit coupling, dispersion term or vibrational energy. Each run's spin is collinear and fixed. Open shells with no net spin were tried only on dangling bonds in a covalent crystal, or where some moments had turned over by themselves. Holes on separate anions were mostly tried only with parallel spins, so their net spin is undecided.", "known_error": "Against 60 measured levels of pairs, most of them in Si and none a deep one in an oxide, this method's HSE06 missed by 0.09 eV on average and by at most 0.42, so close levels or spins may be in the wrong order, and 14 of the 60 came out metastable or at or beyond a band's edge. Against 18 measured binding energies HSE06 missed by 0.21 eV on average and by at most 0.74, nearly always binding too strongly. Other functionals' values weren't checked against measurements. Levels in wide-gap oxides and nitrides are probably less sure, since they move with the share of exact exchange. The large cell moved about 95% of r²SCAN's levels and bindings by 0.09 eV or less, though it tends to move a layered host's further. Searching 61 defects again, with three times the random moves, found a lower state in HSE06 for 5 of them, by 0.2 to 0.5 eV, and at 7 of 183 stable charges.", "definitions": "The two parts are nearest neighbours of their kinds of site, and an interstitial lies beside its partner or on an atom beside it. A binding energy is the separate parts' energy less the pair's, so it's positive where they attract. At a fixed charge the parts share it in the cheapest way that their counted states allow, which may leave a hole (h⁺) or an electron (e⁻) to the crystal. At a given Fermi level each has its own stable charge, and electrons come and go at that level. A neutral defect is the lowest of its neutral state and its charged ones with their carriers given to the crystal, at the band's edge or self-trapped. Each charge has the lowest sites, shape and spin that were found for it, so a level may join states on unlike sites. Levels are thermodynamic. Stable charges, structures and unlabelled values are HSE06's. A level at or just beyond an edge is of a localised state, and may lie inside the real gap, above all where HSE06's is too narrow. Another functional's values are for the same charges, from its own valence band, and may lie outside its own gap. They're left out where no such state was obtained in it, or its lowest isn't counted. A state isn't counted if a carrier has over 30% of its weight spread on the far half of the atoms, so shallow, hydrogen-like levels are missing, and such a donor or acceptor shows as charged across the gap. Nor is one in which the host breaks down at an extreme charge, by joining its anions with more holes than the parts bring or by further atoms leaving their sites, though most that have a milder charge's shape do count, as do most pairs with v_O at +2. Such states weren't searched in full. A state's energy is its cell's less the perfect cell's, with its electrons exchanged at the valence band's top and no reservoir for its atoms. Its nearest atoms are in Å from its middle. An atom's moment is the spin in its share of the cell, which can be a neighbour's dangling bond's. A small v is a vacancy.", "notes_with_values_in_HSE06_unless_they_name_another_method": ["Some of these results are doubtful; see the notes after them."], "band_gap_eV": {"HSE06": 2.03, "r2SCAN": 0.79}, "binding_energies": {"at_fixed_charge": [{"reaction": "H_i(0) + H_i(+1) → H_i–H_i(+1)", "binding_eV": {"HSE06": 0.74, "r2SCAN": 0.56, "r2SCAN_in_the_large_cell": 0.55}}, {"reaction": "H_i(0) + H_i(0) → H_i–H_i(0)", "binding_eV": {"HSE06": 1.19, "r2SCAN": 0.72, "r2SCAN_in_the_large_cell": 0.7}}, {"reaction": "H_i(-1) + H_i(-1) → H_i–H_i(-2)", "binding_eV": {"HSE06": 0.55, "r2SCAN": 0.59, "r2SCAN_in_the_large_cell": 0.63}}], "by_fermi_level_in_HSE06": [{"fermi_level": "the valence band's top", "reaction": "H_i(+1) + H_i(+1) + e⁻ → H_i–H_i(+1)", "binding_eV": {"HSE06": 0.05}}, {"fermi_level": "mid-gap", "reaction": "H_i(0) + H_i(0) → H_i–H_i(0)", "binding_eV": {"HSE06": 1.19}}, {"fermi_level": "the conduction band's bottom", "reaction": "H_i(-1) + H_i(-1) → H_i–H_i(-2)", "binding_eV": {"HSE06": 0.55}}], "between_neutral_defects_in_HSE06": {"binding_eV": {"HSE06": 1.19}, "with_their_carriers_in_the_crystal": []}}, "stable_charges_in_HSE06": [1, 0, -2], "charge_transition_levels": [{"transition": "(+1/0)", "above_valence_band_eV": {"HSE06": 0.24, "r2SCAN": -0.06, "r2SCAN_in_the_large_cell": -0.04}, "below_conduction_band_in_HSE06_eV": 1.79}, {"transition": "(0/-2)", "above_valence_band_eV": {"HSE06": 1.87, "r2SCAN": 0.91, "r2SCAN_in_the_large_cell": 0.9}, "below_conduction_band_in_HSE06_eV": 0.16}], "levels_of_metastable_charges_between": [{"transition": "(0/-1)", "above_valence_band_eV": {"HSE06": 1.95, "r2SCAN": 0.75}, "below_conduction_band_in_HSE06_eV": 0.08}, {"transition": "(-1/-2)", "above_valence_band_eV": {"HSE06": 1.8, "r2SCAN": 1.07}, "below_conduction_band_in_HSE06_eV": 0.23}], "parts_alone": {"H_i": {"stable_charges_in_HSE06": [1, 0, -1], "charge_transition_levels": [{"transition": "(+1/0)", "above_valence_band_eV": {"HSE06": 0.7, "r2SCAN": 0.11, "r2SCAN_in_the_large_cell": 0.11}, "below_conduction_band_in_HSE06_eV": 1.33}, {"transition": "(0/-1)", "above_valence_band_eV": {"HSE06": 1.55, "r2SCAN": 0.84, "r2SCAN_in_the_large_cell": 0.87}, "below_conduction_band_in_HSE06_eV": 0.48}]}}, "states": [{"method": "HSE06", "charge": 2, "stable_for_fermi_levels_eV": null, "net_spin_μB": 0, "structure": "One H lies between the sites, with 2 Cu at 1.56 to 1.75 Å. One H lies between the sites, with 1 O at 0.97 Å. Those two atoms are 2.46 Å apart. Of the host's other atoms, these have drawn together: Cu–Cu from 3.00 to 2.48 Å and Cu–Cu from 3.00 to 2.48 Å. Of the host's other atoms, these have drawn apart: Cu–O from 1.84 to 2.79 Å.", "energy_eV": {"HSE06": -30.0}, "of_which_Kumagai_Oba_correction_eV": 0.676}, {"method": "HSE06", "charge": 1, "stable_for_fermi_levels_eV": [0.0, 0.24], "net_spin_μB": 1, "structure": "One H lies between the sites, with 2 Cu at 1.54 to 1.85 Å. One H lies between the sites, with 1 O at 0.97 Å. Those two atoms are 2.21 Å apart. Of the host's other atoms, these have drawn together: Cu–Cu from 3.00 to 2.51 Å and Cu–Cu from 3.00 to 2.48 Å. Of the host's other atoms, these have drawn apart: Cu–O from 1.84 to 2.89 Å. Its largest moments, in μB, are 0.29 on Cu, 0.21 on Cu and 0.10 on Cu.", "energy_eV": {"HSE06": -30.544}, "of_which_Kumagai_Oba_correction_eV": 0.198, "nearest_atoms": ["H -0.36 1.01 -0.27", "H 0.36 -1.01 0.27", "O -0.24 -1.49 -0.32", "Cu 0.77 0.98 0.78", "Cu -1.26 -0.21 -1.33", "Cu -1.34 2.29 0.69", "Cu 0.72 2.29 -1.36", "Cu 0.88 -2.42 -1.48", "Cu -1.41 -2.42 0.79", "O -0.30 3.47 -0.32"]}, {"method": "HSE06", "charge": 0, "stable_for_fermi_levels_eV": [0.24, 1.87], "net_spin_μB": 0, "structure": "One H lies between the sites, with 2 Cu at 1.54 to 1.59 Å. One H lies between the sites, with 1 O at 0.97 Å. Those two atoms are 2.03 Å apart. Of the host's other atoms, these have drawn apart: O–Cu from 1.84 to 2.92 Å and O–Cu from 1.84 to 2.41 Å.", "energy_eV": {"HSE06": -30.301}, "of_which_Kumagai_Oba_correction_eV": 0, "nearest_atoms": ["H -0.56 -0.41 -0.74", "H 0.56 0.41 0.74", "O 0.98 1.07 0.18", "Cu -0.95 -1.08 0.59", "Cu 0.89 -0.94 -1.14", "Cu -0.38 1.74 -0.94", "Cu 1.92 2.11 1.32", "Cu -2.91 -0.74 -1.21", "O -1.91 -1.85 -2.32", "Cu -0.78 -0.73 -3.26", "O 2.89 3.07 2.49"], "next_state_found": {"method": "HSE06", "higher_by_eV": {"HSE06": 0.06}, "net_spin_μB": 0, "structure": "One H lies between the sites, with 1 H at 0.77 Å, 4 Cu at 2.01 to 2.37 Å and 2 O at 2.36 Å. One H lies between the sites, with 1 H at 0.77 Å, 4 Cu at 2.03 to 2.36 Å and 2 O at 2.34 to 2.38 Å. Those two atoms are 0.77 Å apart."}}, {"method": "HSE06", "charge": -1, "stable_for_fermi_levels_eV": null, "net_spin_μB": 1, "structure": "One O lies between the sites, with 1 H at 0.96 Å and 3 Cu at 1.98 to 2.15 Å. One H lies between the sites, with 3 Cu at 1.61 to 1.72 Å. One H lies between the sites, with 1 O at 0.96 Å. A 4-fold site of O is empty, 1.67 Å from the O, 1.40 Å from the H and 2.03 Å from the H. Of the host's other atoms, these have drawn together: Cu–Cu from 3.00 to 2.50 Å, Cu–Cu from 3.00 to 2.52 Å and Cu–Cu from 3.00 to 2.38 Å. Its largest moments, in μB, are 0.10 on Cu.", "energy_eV": {"HSE06": -28.351}, "of_which_Kumagai_Oba_correction_eV": 0.162}, {"method": "HSE06", "charge": -2, "stable_for_fermi_levels_eV": [1.87, 2.03], "net_spin_μB": 0, "structure": "One O lies between the sites, with 1 H at 0.98 Å and 3 Cu at 1.83 to 2.18 Å. One H lies between the sites, with 1 O at 0.98 Å. One H lies between the sites, with 2 Cu at 1.56 to 1.77 Å. A 4-fold site of O is empty, 2.38 Å from the O, 3.04 Å from the H and 2.03 Å from the H. Of the host's other atoms, these have drawn together: Cu–Cu from 3.00 to 2.49 Å, Cu–Cu from 3.00 to 2.52 Å, Cu–Cu from 3.00 to 2.37 Å, Cu–Cu from 3.00 to 2.33 Å and Cu–Cu from 3.00 to 2.49 Å. Of the host's other atoms, these have drawn apart: Cu–O from 1.84 to 3.43 Å.", "energy_eV": {"HSE06": -26.552}, "of_which_Kumagai_Oba_correction_eV": 0.716, "nearest_atoms": ["O 0.83 -0.56 -0.85", "H 1.12 0.31 -1.20", "H -1.13 1.11 1.21", "Cu -0.33 0.02 0.44", "O 1.69 1.67 -1.79", "Cu -1.89 -1.95 0.32", "Cu -0.24 -1.97 2.02", "Cu -1.97 -0.19 2.07", "Cu 0.23 2.34 1.84", "Cu -1.74 2.39 -0.25", "Cu 2.66 0.42 -2.70", "Cu 0.30 -2.00 -2.38", "Cu 2.35 -2.00 -0.24", "O -0.72 3.60 0.77"], "next_state_found": {"method": "HSE06", "higher_by_eV": {"HSE06": 0.41}, "net_spin_μB": 0, "structure": "One O lies between the sites, with 1 H at 0.96 Å and 4 Cu at 2.02 to 2.61 Å. One H lies between the sites, with 3 Cu at 1.59 to 1.81 Å. One H lies between the sites, with 1 O at 0.96 Å. A 4-fold site of O is empty, 1.77 Å from the O, 1.53 Å from the H and 2.08 Å from the H. Of the host's other atoms, these have drawn together: Cu–Cu from 3.00 to 2.52 Å, Cu–Cu from 3.00 to 2.45 Å, Cu–Cu from 3.00 to 2.51 Å, Cu–Cu from 3.00 to 2.46 Å and Cu–Cu from 3.00 to 2.34 Å."}}], "search": {"charges_tried": [-4, -3, -2, -1, 0, 1, 2], "r2SCAN_relaxations_in_the_small_cell": 517, "r2SCAN_relaxations_in_the_main_cell": 52, "HSE06_relaxations": 23}, "host_crystal": {"lattice": "relaxed in r²SCAN", "primitive_cell_Å": ["4.2457 0.0000 0.0000", "0.0000 4.2457 0.0000", "0.0000 0.0000 4.2457"], "atoms_Å": ["Cu 0.0000 0.0000 0.0000", "Cu 0.0000 2.1228 2.1228", "Cu 2.1228 2.1228 0.0000", "Cu 2.1228 0.0000 2.1228", "O 1.0614 1.0614 1.0614", "O 3.1842 3.1842 3.1842"], "static_permittivity_in_r2SCAN_xx_yy_zz": [9.2, 9.2, 9.2], "supercells": {"small": {"atoms": 72, "nearest_image_Å": 10.4}, "main": {"atoms": 120, "nearest_image_Å": 12.7, "matrix": [[-2, 1, 2], [2, -2, 1], [2, 1, 2]], "k_point": [0.23, -0.23, 0.25]}, "large": {"atoms": 240, "nearest_image_Å": 15.9}}}, "notes_on_the_results": {"notes_with_values_in_HSE06_unless_they_name_another_method": ["H_i–H_i(-2) has more of the host's atoms off their sites than at +2, so its further carriers may be held by the rearranged host as much as by the defect.", "H_i(-1) has more of the host's atoms off their sites than at +1, so its further carriers may be held by the rearranged host as much as by the defect."]}, "run_times": ["search of many r²SCAN relaxations, four at a time, in the small cell, 9 runs (73 to 74 atoms): 1,682 to 4,317 s each on 16 vCPUs (AMD EPYC, Intel Xeon).", "r²SCAN relaxation, in the main cell, 53 runs: 57 to 318 s each on 8 vCPUs (AMD EPYC, Intel Xeon).", "HSE06 band edges, in the primitive cell (6 atoms): 10 s on 32 vCPUs (AMD EPYC).", "r²SCAN band edges, in the primitive cell, 2 runs (6 atoms): 4 to 7 s each on 32 vCPUs (AMD EPYC).", "HSE06 relaxation, in the main cell, 24 runs: 5 to 22 s each on one H100.", "r²SCAN relaxation, in the large cell, 5 runs: 5 to 13 s each on one H100."]}